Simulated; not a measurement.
{"formula": "VSeS", "space_group": "P3m1", "property": "electric field gradients and quadrupole couplings", "method": {"name": "r²SCAN+rVV10", "program": "dft", "known_error": "In our tests on 74 crystals, none a known magnet or with a U, 83 quadrupole couplings lay typically 10% from the measured ones, but small ones can be far off, and in four salts with nearly degenerate d orbitals Fe's Mössbauer splittings were mostly 1.6 to 3 times too large."}, "notes": ["The gradients are for atoms at rest. Vzz is the tensor's principal value of largest size. A coupling is the size of eQVzz/h, for the isotope's tabulated quadrupole moment Q (Stone, IAEA, INDC(NDS)-0833, 2021).", "The gradients are those of the magnetic state, whose order, uneven filling of the orbitals or slight distortion can give a site a gradient or an asymmetry that the structure's symmetry forbids. Where it makes a site's atoms differ, the largest is given. An NQR line leaves out the hyperfine field of that order, which would split it.", "The remaining notes are on the crystal's structure and ground state.", "Without a U, r²SCAN+rVV10 can turn an insulating sulfide or selenide with moments into a metal, as r²SCAN did GaV₄S₈ in our tests, though most such metals had no gap in HSE06 either.", "r²SCAN+rVV10 can give a metal moments that are too large, or that the real one lacks, and can choose the wrong order."], "caution": "Some of these results are doubtful; see the notes after them.", "structure": {"cell": {"a": 3.333, "c": 5.948}, "sites": [["V", "1a", 0, 0, 0], ["Se", "1b", "1/3", "2/3", 0.2694], ["S", "1c", "2/3", "1/3", 0.774]], "relaxed_in": "r²SCAN+rVV10", "starting_structure": "a calculated one from the Alexandria database"}, "values": {"sites": {"V": {"Vzz_1e21_V_per_m2": -3.88, "asymmetry": 0.0, "Vzz_axis": "along c", "isotope": "51V", "quadrupole_coupling_size_MHz": 4.88, "highest_NQR_line_MHz": 1.05}, "Se": {"Vzz_1e21_V_per_m2": -12.8, "asymmetry": 0.0}, "S": {"Vzz_1e21_V_per_m2": -2.25, "asymmetry": 0.0, "isotope": "33S", "quadrupole_coupling_size_MHz": 3.78, "highest_NQR_line_MHz": 1.89}}}, "ground_state": {"method": "r²SCAN+rVV10", "program": "dft", "energy_above_hull_meV_per_atom": 40, "magnetic_order": "ferromagnetic", "kind_of_order_is_decided_in_this_method": false}, "notes_on_the_results": {"notes": ["By Löwdin's projections, V's d orbitals hold 3.75 electrons, and dxy + dx²−y² − (dxz + dyz)/2 − dz² is −0.13, with z along the axis of Vzz. These counts move charge from anions to cations, so they compare only between sites with like neighbours, and to about 0.03 electron. A positive imbalance makes Vzz more positive, but uneven p orbitals, which aren't counted, often outweigh it.", "At Se and S, a coarser mesh of k-points may change the gradient by up to a quarter, or by 0.04 × 10²¹ V/m² where it is small.", "The remaining notes are on the crystal's structure and ground state.", "The magnetic order is undecided, since the lowest states are too close to rank with confidence."]}, "run_times": {"this_property": ["r²SCAN+rVV10 single point with electric field gradients, 2 runs (3 atoms, spin-polarised): 53 s (21,964 k-points) and 57 s (8,232 k-points) on 16 vCPUs.", "r²SCAN+rVV10 single point (3 atoms, 4,608 k-points, spin-polarised): 17 s on 16 vCPUs (AMD EPYC).", "Together these used 34 vCPU-minutes."]}}